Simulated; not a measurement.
{"formula": "CaAu3Ga3", "space_group": "P2_1/m", "property": "orbital make-up of the electronic states", "method": {"name": "r²SCAN, with Löwdin's projections of the states", "program": "our DFT code", "known_error": "In our tests on 61 crystals, our DFT code and VASP agreed within 0.05 eV on a centre and 1 point on a share nine times in ten, but another choice of orbitals often changes a share by 10 to 60% of itself, and typically moves a centre by 0.1 eV, or by 0.3 for an early metal's d and 0.7 for a metal's p."}, "notes": ["Our DFT code projects the states on free atoms' orbitals, made orthogonal by Löwdin's method, and our own script averages over energy, so counts and shares are approximate.", "A shell's centre is the mean energy of the middle 80% of its filled states, over all its element's atoms, and its marks are the means around their 10% and 90% points. Its count includes its share of the bonds, so a formally empty shell has one too.", "Energies are from the Fermi level, and states are counted down to −12 eV, or −17 for Ga 4s and Ga 4p. A shell may have gaps between its marks, so its centre is a mean and needn't be a level. Weight in a distant band can pull a mark far out, and the centre too.", "Densities of states are of both spins, and are converged to about 5%, except beside narrow peaks and in dips. Those at the Fermi level are averaged over about 0.1 eV, so beside a steep edge they take in its tail.", "The rest of the states lies in shells that aren't named, such as most elements' outer s, or in no orbital, as between the atoms. Most metals' empty p shells aren't projected on, so their neighbours' counts and shares take in part of that weight.", "The empty d shell of Ca is projected on for the shares, and not for the counts.", "The d shell of Ca is wide enough to take in part of the neighbours' states, so its weight at the Fermi level can be too high.", "These states are calculated without spin–orbit coupling, which would split Au 5d."], "values": {"filled_shells": {"Au 5d": {"electrons_per_atom": 9.6, "centre_eV": -5.02, "lower_mark_eV": -6.3, "upper_mark_eV": -3.4}, "Ga 4s": {"electrons_per_atom": 1.4, "centre_eV": -6.23, "lower_mark_eV": -9.5, "upper_mark_eV": -1.3}, "Ga 4p": {"electrons_per_atom": 2.3, "centre_eV": -3.59, "lower_mark_eV": -7.8, "upper_mark_eV": -0.5}}, "states_at_the_fermi_level_per_eV_per_atom": 0.36, "mean_states_per_eV_per_atom_in_ranges_from_the_fermi_level": {"−1.5 to 0 eV": 0.36, "−0.3 to 0 eV": 0.38, "0 to 0.3 eV": 0.35, "0 to 1.5 eV": 0.32}, "shares_at_the_fermi_level_percent": {"Ga 4p": 49, "Ca 3d": 15, "Au 5d": 10, "Ga 4s": 10, "the rest": 16}, "states_at_the_fermi_level_per_eV_per_atom_of_its_element": {"Ca 3d": 0.38, "Au 5d": 0.088, "Ga 4s": 0.083, "Ga 4p": 0.41}}, "structure": {"cell": {"a": 6.973, "b": 4.528, "c": 8.912, "beta": 106.69}, "sites": [["Ca", "2e", 0.1547, 0.25, 0.2924], ["Au", "2e", 0.0849, 0.25, 0.6222], ["Au", "2e", 0.6754, 0.25, 0.438], ["Au", "2e", 0.739, 0.25, 0.9477], ["Ga", "2e", 0.108, 0.25, 0.9156], ["Ga", "2e", 0.4869, 0.25, 0.6618], ["Ga", "2e", 0.5006, 0.25, 0.1239]], "relaxed_in": "r²SCAN", "starting_structure": "a calculated one from the Alexandria database"}, "ground_state": {"method": "r²SCAN", "program": "our DFT code", "energy_above_hull_meV_per_atom": 38, "magnetic_order": "none"}, "notes_on_the_results": {"notes": ["Within 1.5 eV of the Fermi level the density of states, per eV and atom and averaged over about 0.1 eV, is highest (0.43) at −0.50 eV. Within 1.5 eV of the Fermi level it is lowest (0.25) at +1.10 eV."]}, "run_times": {"this_property": ["Our DFT code, r²SCAN single point with density of states, 2 runs (14 atoms, 192 k-points, 1,200-point k-mesh for the density of states): 59 to 61 s each on 16 vCPUs (AMD EPYC).", "Of these, the runs added for the analysis of the shells (methods run: r²SCAN) used 16 vCPU-minutes.", "Of these, the runs added for the analysis of the Fermi level (methods run: r²SCAN) used 16 vCPU-minutes.", "A calculation may also rest on runs that weren't added for it."]}}